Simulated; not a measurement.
{"formula": "CoIrAl9", "space_group": "P2_1/c", "property": "random alloy", "of": {"alloy": "(Co1-xIrx)2Al9", "x": 0.5}, "method": {"name": "r²SCAN on a special quasirandom cell of 88 atoms, at 0 K and without the entropy of mixing", "program": "The DFT code, and icet 4.0 for the arrangement", "known_error": "We have no test on such alloys, and in our tests on eight alloys of two metals, the mixing energy missed the measured or fitted one by 17 meV per atom on average, and by 48 in Cu–Au."}, "notes": ["Neither end member was found to have moments, and the cell was calculated without spin.", "The distances are means over each shared site's 9 nearest atoms.", "r²SCAN puts the magnetic metals Cr, Fe and Co too low in energy beside many of their compounds, so one that has been made can seem unstable, most of all where that element is among its competing phases. In our tests, the formation energies of CoSb, Co₂P, Zr₂Co, HfCo₂, FeGe, FeSi and Cr₃Si lay about 0.1 to 0.2 eV per atom above measured ones, but those of Pt's alloys with Cr or Fe (CrPt₃, FePt, FePt₃ and Fe₃Pt) lay about as far below."], "values": {"mixing_energy_meV_per_atom": 4.8, "interaction_parameter_eV_per_shared_site": 0.106, "formation_energy_eV_per_atom": -0.411, "density_g_per_cm3": 4.84, "volume_Å3_per_atom": 15.42, "volume_above_vegards_law_percent": 0.1, "mean_nearest_neighbour_distances_Å": {"Co–Al": 2.45, "Ir–Al": 2.54}}, "structure": {"cell": {"a": 6.255, "b": 6.337, "c": 8.591, "beta": 95.1}, "sites": [[{"Co": 0.5, "Ir": 0.5}, "4e", 0.2635, 0.1206, 0.832], ["Al", "2a", 0, 0, 0], ["Al", "4e", 0.0932, 0.7124, 0.2281], ["Al", "4e", 0.2151, 0.1097, 0.5411], ["Al", "4e", 0.3896, 0.6925, 0.4973], ["Al", "4e", 0.4044, 0.0281, 0.2691]], "relaxed_in": "r²SCAN", "starting_structure": "one between the relaxed Co2Al9 and Ir2Al9, both begun in the structure of Co2Al9, which is a calculated one from the Materials Project"}, "ground_state": {"method": "r²SCAN", "program": "dft", "energy_above_hull_meV_per_atom": 5}, "notes_on_the_results": {"notes": ["The mixing energy takes the end members on the cell's own k-points, and would be 4.8 meV per atom with them on their usual meshes. In our tests on small cells of metals, the k-points left errors of up to 4 meV per atom in the mixing energy.", "The structure is the supercell's average, in Co2Al9's symmetry, and the atoms lie up to 0.17 Å from its sites. A learned potential took the relaxation's first steps, and DFT finished it.", "The formation energy is relative to fcc Ir, ferromagnetic fcc Co (lower in r²SCAN than its usual form) and fcc Al."]}, "run_times": {"this_property": ["r²SCAN single point, 10 runs (22 atoms): from 10 s (120 k-points, light settings) to 53 s (120 k-points, spin-polarised, light settings) on 4 vCPUs, summing to 5.5 min.", "r²SCAN single point, 2 runs (44 atoms, 60 k-points, spin-polarised, light settings): 15 to 49 s each on 16 vCPUs.", "r²SCAN relaxation (22 atoms, 120 k-points, 6 steps): 3 s on one H100 GPU.", "r²SCAN single point with band energies (22 atoms, 150 k-points, bands at 220 k-points): 12 s on 16 vCPUs (AMD EPYC).", "The learned potential PET-MAD, first guess at the structure, which DFT may not use (22 atoms): 24 s on 4 vCPUs (AMD EPYC).", "r²SCAN single point (22 atoms, 30 k-points, spin-polarised): 14 s on 4 vCPUs (AMD EPYC).", "r²SCAN single point, 6 runs: from 7 s (22 atoms, 96 k-points, light settings) to 3.1 min (88 atoms, 80 k-points) on 16 vCPUs (AMD EPYC), summing to 4.2 min.", "r²SCAN relaxation, 2 runs: 14 s (22 atoms, 120 k-points, 6 steps) and 2.2 min (88 atoms, 36 k-points, 5 steps) on 16 vCPUs (AMD EPYC).", "r²SCAN single point with band energies (22 atoms, 120 k-points, bands at 176 k-points): 20 s on 16 vCPUs (AMD EPYC).", "The learned potential PET-MAD, relaxations of the shaken end members, with the choice of their supercell (88 atoms): 2.3 min on 4 vCPUs (AMD EPYC).", "icet and the learned potential PET-MAD, search for a special quasirandom structure, and its relaxation to start DFT from (88 atoms): 1.9 min on 4 vCPUs (AMD EPYC).", "Together these used 2.9 vCPU-hours and 3 s of an H100.", "Its runs, timed or not, include those on its pure end members."]}}